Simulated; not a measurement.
{"formula": "RbCa2Ta3O10", "space_group": "P4/mmm", "property": "relaxed structure and formation energy", "method": {"name": "r²SCAN", "program": "dft", "known_error": "On oxides and halides in our tests, it missed measured formation enthalpies by 0.07 eV per atom and volumes by 1% on average. Its competing phases and elements may have used one too. Put on one zero, their energies agreed within 0.13 meV per atom in nine of ten, but about one magnetic run in fifty ended in another state."}, "notes": ["The values with spin–orbit coupling rest on a further run, with no atom moved. All the others leave it out.", "The hull is built from a list of measured and predicted phases of these elements, in the same method. Most of those were relaxed by a learned potential and then loosely by DFT, which in a few left the potential's cell as it was.", "In our tests the cohesive energies of 22 transition metals missed by 0.4 eV per atom on average, and a compound carries its elements' errors in proportion.", "A label such as Ta1 counts that element's sites, in the structure's order.", "The formation energy is relative to bcc Rb, fcc Ca, bcc Ta and O₂ molecules.", "Our list of phases has no other structure of this formula, so none was compared.", "The gap in r²SCAN is typically 20 to 30% too narrow, by our tests."], "values": {"formation_energy_eV_per_atom": -3.142, "energy_above_hull_meV_per_atom": 38, "cohesive_energy_eV_per_atom": 6.72, "band_gap_eV": 2.73, "gap_is_direct": false, "least_direct_gap_eV": 3.09, "density_g_per_cm3": 6.27, "volume_Å3_per_atom": 14.38, "magnetic_order": "none", "formation_energy_with_spin_orbit_eV_per_atom": -3.139, "band_gap_with_spin_orbit_eV": 2.71, "least_direct_gap_with_spin_orbit_eV": 3.03, "dimensions_of_bonding": 3, "is_polar": false, "nearest_neighbours_Å": {"Ta–O": 1.78, "Ca–O": 2.5, "Rb–O": 3.16}, "neighbours": {"Rb": "8 O at 3.16 Å [distorted RbO₈ cube]", "Ca": "12 O (4 at 2.50, 4 at 2.78 and 4 at 2.99 Å) [CaO₁₂ cuboctahedron]", "Ta1": "6 O at 1.95 Å [TaO₆ octahedron]", "Ta2": "6 O (1 at 1.78, 4 at 2.00 and 1 at 2.30 Å) [TaO₆ octahedron, uneven bonds, angles 78 to 102°]", "O1": "2 Ta at 1.95 Å (180° apart) and 4 Ca at 2.99 Å", "O2": "1 Ta at 1.78 Å and 4 Rb at 3.16 Å", "O3": "2 Ta at 1.95 and 2.30 Å (180° apart) and 4 Ca at 2.78 Å", "O4": "2 Ta at 2.00 Å (155° apart) and 2 Ca at 2.50 Å"}, "shortest_distances_of_other_pairs_Å": {"Ca–Ta": 3.4, "Rb–Rb": 3.9, "Ca–Ca": 3.9, "Ta–Ta": 3.9}, "lowest_mixture_of_other_formulas": [{"formula": "Ca2Ta2O7", "space_group": "P2_1", "share_of_atoms": 0.688, "formation_energy_eV_per_atom": -3.328, "structure_is_by_analogy": true}, {"formula": "RbTaO3", "space_group": "C2/m", "share_of_atoms": 0.312, "formation_energy_eV_per_atom": -2.854, "structure_is_from": "the Materials Project"}], "energy_above_that_mixture_meV_per_atom": 38}, "measured": ["Measured at an unlisted temperature: a = 3.857 Å and c = 15.044 Å (Toda et al., Materials Research Bulletin 34, 971, 1999; COD 1522042). The relaxed volume is 2.8% larger. In the measured cell, the relaxed fractional coordinates put every atom within 0.17 Å of its measured place.", "Measured: volume 13.99 Å³/atom (diffraction)."], "structure": {"cell": {"a": 3.902, "c": 15.117}, "sites": [["Rb", "1a", 0, 0, 0], ["Ca", "2g", 0, 0, 0.3501], ["Ta", "1d", 0.5, 0.5, 0.5], ["Ta", "2h", 0.5, 0.5, 0.219], ["O", "2e", 0, 0.5, 0.5], ["O", "2h", 0.5, 0.5, 0.1014], ["O", "2h", 0.5, 0.5, 0.371], ["O", "4i", 0, 0.5, 0.2472]], "relaxed_in": "r²SCAN", "before_relaxation": {"source": "a measured one from the Crystallography Open Database", "space_group": "P4/mmm", "cell": {"a": 3.857, "c": 15.044}, "sites": [["Rb", "1a", 0, 0, 0], ["Ca", "2g", 0, 0, 0.354], ["Ta", "1d", 0.5, 0.5, 0.5], ["Ta", "2h", 0.5, 0.5, 0.2165], ["O", "2e", 0, 0.5, 0.5], ["O", "2h", 0.5, 0.5, 0.096], ["O", "2h", 0.5, 0.5, 0.378], ["O", "4i", 0, 0.5, 0.236]]}}, "notes_on_the_results": {"notes": ["DFT reaches this structure both by itself and after a learned potential has taken the relaxation's first steps. No distortion of lower symmetry was looked for, except any that an order of spins or orbitals brings, so the crystal may be unstable against one.", "Through its 12 O, Ca shares faces with 5 Ca and 8 Ta, and corners with 8 Ca. Through its 6 O, Ta1 shares faces with 8 Ca, and corners with 6 Ta (Ta–O–Ta 180°). Through its 6 O, Ta2 shares faces with 4 Ca, and corners with 5 Ta (Ta–O–Ta 155 to 180°). That count leaves out Rb.", "The relaxed crystal is itself among the listed phases, one from the Materials Project, and the Materials Project or the COD lists a sample in its space group.", "No moments survive from a start with parallel spins.", "The band gap is indirect, from A to Γ. The least direct gap lies at Γ."]}, "run_times": {"relaxation_and_ground_state": ["r²SCAN single point, 4 runs (16 atoms): from 8 s (32 k-points) to 21 s (36 k-points, spin-polarised) on 4 vCPUs (Intel Xeon), summing to 59 s.", "r²SCAN relaxation, 2 runs (16 atoms): 20 s (36 k-points, 6 steps) and 20 s (32 k-points, 8 steps) on 4 vCPUs (Intel Xeon).", "r²SCAN single point with band energies, 2 runs (16 atoms, 36 k-points): 5 s (bands at 6 k-points) and 20 s (bands at 41 k-points) on 4 vCPUs (Intel Xeon).", "r²SCAN+SOC single point with band energies (16 atoms, 32 k-points, bands at 10 k-points): 35 s on 4 vCPUs (AMD EPYC).", "Together these used 11 vCPU-minutes."]}}